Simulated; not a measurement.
{"formula": "La2Pd2O7", "space_group": "Fd-3m", "property": "large polarons", "method": {"name": "r²SCAN, by Fröhlich's model and Feynman's solution of it, from the band masses, the Born charges and the vibrations at Γ", "program": "dft", "known_error": "In our tests on six simple semiconductors and halides, the electrons' coupling lay within 20% of the value that follows from measurements in five (listed by Devreese, arXiv:cond-mat/0004497) and was half of it in CuCl (whose measured phonon we took from memory), and holes, edges of d or f bands and compounds of Pb, Bi or Po weren't tested."}, "notes": ["Masses are in electron masses, at the polar phonons' energy from each band edge, and α is the Fröhlich coupling. The model leaves out short-range forces, which can trap a carrier whatever its α."], "caution": "Some of these results are doubtful; see the notes after them.", "values": {"electron_frohlich_coupling": 1.27, "electron_polaron_binding_meV": 51, "electron_polaron_mass_m_e": 1.4, "hole_frohlich_coupling": 1.67, "hole_polaron_binding_meV": 68, "hole_polaron_mass_m_e": 2.5, "mean_longitudinal_polar_phonon_meV": 40}, "structure": {"origin_choice": 2, "cell": {"a": 10.509}, "sites": [["La", "16c", 0, 0, 0], ["Pd", "16d", 0.5, 0.5, 0.5], ["O", "8a", 0.125, 0.125, 0.125], ["O", "48f", 0.42, 0.125, 0.125]], "relaxed_in": "r²SCAN", "starting_structure": "a calculated one from the Alexandria database"}, "ground_state": {"method": "r²SCAN", "program": "dft", "energy_above_hull_meV_per_atom": 0, "magnetic_order": "none"}, "notes_on_the_results": {"notes": ["ε∞ is 8.70 and ε₀ is 19.1, and 1/ε∞ − 1/ε₀, as a mean over directions, is 0.0627. The longitudinal polar modes that screen most lie between 15 and 73 meV. One mean stands for them only roughly.", "Electrons, at Γ: the conductivity mass is 1.1, and α uses ⟨√m⟩² = 1.1, over 2 bands. Summed over the polar modes, α is 1.27, and with a mean phonon of 40 meV the length √(ħ/2mω) is 9.4 Å. The polaron is bound by 51.4 meV, and its mass is 1.4.", "Holes, at X: the conductivity mass is 1.9, and α uses ⟨√m⟩² = 1.9, over 2 bands. Summed over the polar modes, α is 1.67, and with a mean phonon of 40 meV the length √(ħ/2mω) is 7.1 Å. The polaron is bound by 68.0 meV, and its mass is 2.5. The bands' mixing, which is left out, would make the polaron heavier.", "With so narrow a calculated gap, ε∞ and a light band's mass can be far off, and the polarons' values with them.", "The remaining notes are on the crystal's structure and ground state.", "In our tests on compounds of Rh, Ir, Pd, Pt or Au with oxygen or a halogen, so narrow a gap in r²SCAN was typically 45 to 65% narrower than HSE06's, which may itself be too wide."]}, "run_times": {"this_property": ["r²SCAN DFPT Γ-point phonons, permittivity and Born charges with their ground state (22 atoms, 5×5×5 k-mesh, further k-points of its own for the field's response): 57 s on 16 vCPUs (AMD EPYC).", "r²SCAN single point with band energies, 2 runs (22 atoms, 5×5×5 k-mesh): 10 s (bands at 49 k-points) and 21 s (bands at 56 k-points) on 16 vCPUs (Intel Xeon).", "Together these used 23 vCPU-minutes."]}}